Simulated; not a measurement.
{"formula": "Cs3(B12H12)Cl", "space_group": "R-3m", "property": "dielectric response", "method": {"name": "r²SCAN perturbation theory, at 0 K", "program": "dft", "known_error": "In our tests against measurements, in r²SCAN, electronic permittivities of main-group and closed-shell compounds were typically 4% too high (65 crystals), and static ones under 20 were 4% off (85, mostly measured at room temperature)."}, "notes": ["Harmonic stretches of bonds to H lie several per cent above the real ones.", "The indices and the reflectance, at normal incidence, hold well below the gap and above the vibrations, and the polarisability is by Clausius and Mossotti's relation. A single permittivity is a mean over directions, and the single index and the reflectance follow from the mean electronic permittivity. The principal indices are listed lowest first, and the birefringence is their spread.", "Tensors have x along a and y in the plane of a and b, and a Born tensor is that of the atom at its site's listed position, with a row for each direction of the field. An element's sites are numbered in the structure's order.", "The listed frequencies are harmonic, at Γ and transverse, with each degenerate set given once. Stability away from Γ wasn't calculated.", "The remaining notes are on the crystal's structure and ground state.", "The gap in r²SCAN is typically 20 to 30% too narrow, by our tests."], "structure": {"cell": {"a": 10.387, "c": 11.784}, "sites": [["Cs", "9d", 0.5, 0, 0.5], ["B", "18h", 0.0569, 0.9431, 0.3862], ["B", "18h", 0.0922, 0.9078, 0.5271], ["H", "18h", 0.0976, 0.9024, 0.306], ["H", "18h", 0.1575, 0.8425, 0.5473], ["Cl", "3a", 0, 0, 0]], "relaxed_in": "r²SCAN", "starting_structure": "a calculated one from the Materials Project"}, "values": {"static_permittivity": 5.54, "electronic_permittivity": 2.83, "ionic_permittivity": 2.7, "refractive_index": 1.68, "principal_refractive_indices": [1.682, 1.685, 1.685], "birefringence": 0.003, "reflectance_below_the_gap": 0.065, "electronic_polarisability_Å3_per_formula_unit": 33.2, "static_permittivity_tensor": [[5.39, 0, 0], [0, 5.39, 0], [0, 0, 5.83]], "electronic_permittivity_tensor": [[2.84, 0, 0], [0, 2.84, 0], [0, 0, 2.83]], "born_charges_e": [{"site": "Cs", "mean": 1.37, "tensor": [[1.37, 0, 0], [0, 1.39, 0.17], [0, 0.18, 1.36]]}, {"site": "B1", "mean": 0.05, "tensor": [[0.03, -0.1, -0.19], [-0.1, -0.09, 0.11], [-0.21, 0.12, 0.21]]}, {"site": "B2", "mean": 0.06, "tensor": [[0.26, -0.22, 0.09], [-0.22, 0.01, -0.05], [0.05, -0.03, -0.1]]}, {"site": "H1", "mean": -0.27, "tensor": [[-0.22, 0.04, 0.19], [0.04, -0.17, -0.11], [0.19, -0.11, -0.43]]}, {"site": "H2", "mean": -0.3, "tensor": [[-0.49, 0.21, -0.08], [0.21, -0.25, 0.05], [-0.07, 0.04, -0.14]]}, {"site": "Cl", "mean": -1.35, "tensor": [[-1.38, 0, 0], [0, -1.38, 0], [0, 0, -1.28]]}], "infrared_active_frequencies_cm-1": [47, 49, 54, 84, 86, 89, 92, 547, 554, 721, 736, 760, 772, 773, 782, 876, 895, 951, 979, 1074, 1096, 2539, 2548, 2577, 2584], "permittivity_that_each_adds": [0.02, 0.1, 0.02, 0.88, 0.01, 1.57, 0.06, 0.0, 0.0, 0.0, 0.0, 0.0, 0.0, 0.0, 0.0, 0.0, 0.0, 0.0, 0.0, 0.0, 0.01, 0.0, 0.01, 0.01, 0.01], "other_optical_frequencies_cm-1": [48, 130, 137, 559, 590, 594, 598, 689, 690, 705, 765, 781, 782, 785, 804, 903, 949, 954, 962, 963, 976, 983, 992, 1000, 1000, 2543, 2554, 2586, 2606], "highest_polar_longitudinal_frequency_cm-1": 2597}, "ground_state": {"method": "r²SCAN", "program": "dft", "energy_above_hull_meV_per_atom": 0, "magnetic_order": "none"}, "notes_on_the_results": {"notes": ["Of the 2.70 that the ions add to the mean permittivity, 1.57 comes from the vibration at 89 cm⁻¹ (kinetic energy 44% B, 32% Cs and 21% Cl) and 0.88 from that at 84 cm⁻¹ (34% Cs, 31% B and 31% Cl). The lowest vibration that adds 0.1 or more is at 49 cm⁻¹ (80% Cs and 16% B), and adds 0.10. The polar vibrations' mean frequency, weighted by what each adds and taken over inverse squares, is 84 cm⁻¹.", "The lowest optical vibration's kinetic energy is 94% Cs, and the highest one's 91% H.", "The structure's symmetry forbids piezoelectricity."]}, "run_times": {"this_property": ["r²SCAN DFPT Γ-point phonons, permittivity and Born charges with their ground state (28 atoms, 32 k-points, further k-points of its own for the field's response): 31 s on 16 vCPUs (AMD EPYC)."]}}